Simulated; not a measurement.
{"formula": "NaNpO2(OH)2", "space_group": "P2_12_12_1", "property": "relaxed structure and formation energy", "method": {"name": "r²SCAN+U (U = 1 eV on Np)", "program": "dft", "known_error": "On 18 oxides and halides of Np and Pu in our tests, each left out of the fit of its elements' energies, it missed measured formation enthalpies by 0.04 eV per atom on average, but, partly against estimated enthalpies, it put some halides 0.05 to 0.27 too low."}, "notes": ["The values with spin–orbit coupling rest on a further run, with no atom moved and the spins started along c. All the others leave it out.", "The hull is built from a list of measured and predicted phases of these elements, in the same method. Most of those were relaxed by a learned potential and then loosely by DFT, which in a few left the potential's cell as it was.", "The energies of the metals with a U, and of O₂, F₂ and Cl₂, each have a shift that is fitted to measured formation enthalpies.", "The formation energy leaves out zero-point energy, which matters with so much hydrogen.", "A label such as O1 counts that element's sites, in the structure's order.", "The formation energy is relative to bcc Na, Np's fitted energy, O₂'s fitted energy and H₂ molecules.", "Our list of phases has no other structure of this formula, so none was compared.", "The moments on neptunium are the spins alone, without the orbital moment, which opposes the spin and is usually as large or larger. The real moments on neptunium, and their order, may be quite different, or they may vanish.", "Neptunium has no stable isotope, so this crystal is radioactive.", "The formation energy isn't corrected for spin–orbit coupling.", "In our tests on NpO₂ and PuO₂, the gap in r²SCAN+U was 0.9 to 1.4 eV too narrow (against the measured gaps in McCleskey et al., J. Appl. Phys. 113, 013515, 2013).", "With spin–orbit coupling a gap in r²SCAN+U is usually too narrow, so it needn't be nearer the real one than the gap without.", "r²SCAN+U can choose the wrong magnetic order, or give one to a crystal that really has none."], "caution": "Some of these results are doubtful; see the notes after them.", "values": {"formation_energy_eV_per_atom": -2.251, "energy_above_hull_meV_per_atom": 0, "band_gap_eV": 2.6, "gap_is_direct": false, "least_direct_gap_eV": 2.63, "density_g_per_cm3": 6.02, "volume_Å3_per_atom": 11.25, "magnetic_order": "ferromagnetic", "kind_of_order_is_decided_in_this_method": false, "net_moment_μB_per_formula_unit": 2.0, "band_gap_with_spin_orbit_eV": 2.43, "dimensions_of_bonding": 3, "is_polar": false, "nearest_neighbours_Å": {"O–H": 0.97, "Np–O": 1.87, "Na–O": 2.32}, "neighbours": {"Na": "6 O (5 at 2.32 to 2.58 and 1 at 3.11 Å) [1 more O at 3.22 Å]", "Np": "7 O (2 at 1.87 to 1.89 and 5 at 2.39 to 2.52 Å, the nearest two 177° apart) [distorted NpO₇ pentagonal bipyramid]", "O1 and O2": "1 H at 0.97 Å, 2 Np at 2.39 to 2.43 Å and 1 Na at 2.37 to 2.58 Å", "O3": "1 H at 1.79 Å (bonded to another atom), 1 Np at 1.87 Å and 2 Na at 2.32 and 2.34 Å", "O4": "2 Np at 1.89 and 2.52 Å and 2 Na at 2.50 and 3.11 Å", "H1": "1 O at 0.97 Å, facing 1 O at 1.79 Å (O–H···O 172°)", "H2": "1 O at 0.97 Å, facing 1 O at 2.08 Å (O–H···O 170°)"}, "shortest_distances_of_other_pairs_Å": {"Na–Np": 3.45, "Np–Np": 3.96}, "lowest_mixture_of_other_formulas": [{"formula": "Na2NpO4", "space_group": "Pbam", "share_of_atoms": 0.438, "formation_energy_eV_per_atom": -2.627, "structure_is_by_analogy": true}, {"formula": "H2O", "space_group": "Cmc2_1", "share_of_atoms": 0.375, "formation_energy_eV_per_atom": -1.094, "structure_is_from": "the Materials Project"}, {"formula": "NpO2", "space_group": "Fm-3m", "share_of_atoms": 0.188, "formation_energy_eV_per_atom": -3.662, "structure_is_from": "the Materials Project"}], "energy_above_that_mixture_meV_per_atom": -5}, "measured": ["Measured at 298 K: a = 5.890 Å, b = 7.630 Å and c = 8.154 Å (Almond et al., Chemistry of Materials, 2006; COD 4001285). The relaxed volume is 1.8% smaller. In the measured cell, the relaxed fractional coordinates put the farthest atom 0.38 Å from its measured place. One Na atom's 6 nearest O in the measured crystal lie at a mean of 2.54 Å, and in the relaxed one the same atoms lie at a mean of 2.66 Å. Either the calculation or the measurement may be at fault, since published coordinates are often much less sure than the cell.", "Measured: volume 11.45 Å³/atom (298 K, diffraction)."], "structure": {"cell": {"a": 6.076, "b": 7.594, "c": 7.8}, "sites": [["Na", "4a", 0.0422, 0.0619, 0.1743], ["Np", "4a", 0.0286, 0.2354, 0.6816], ["O", "4a", 0.0488, 0.9321, 0.5872], ["O", "4a", 0.1133, 0.5372, 0.6032], ["O", "4a", 0.1918, 0.7982, 0.2777], ["O", "4a", 0.2599, 0.7706, 0.9037], ["H", "4a", 0.1133, 0.8886, 0.481], ["H", "4a", 0.2565, 0.5583, 0.5517]], "relaxed_in": "r²SCAN+U (U = 1 eV on Np)", "before_relaxation": {"source": "a measured one from the Crystallography Open Database", "space_group": "P2_12_12_1", "cell": {"a": 5.89, "b": 7.63, "c": 8.154}, "sites": [["Na", "4a", 0.0038, 0.0278, 0.1673], ["Np", "4a", 0.0382, 0.2359, 0.6851], ["O", "4a", 0.0888, 0.9337, 0.6093], ["O", "4a", 0.1434, 0.5383, 0.626], ["O", "4a", 0.1864, 0.7909, 0.2988], ["O", "4a", 0.241, 0.7626, 0.9277], ["H", "4a", 0.122, 0.882, 0.527], ["H", "4a", 0.242, 0.565, 0.575]]}}, "notes_on_the_results": {"notes": ["DFT reaches this structure both by itself and after a learned potential has taken the relaxation's first steps. No distortion of lower symmetry was looked for, except any that an order of spins or orbitals brings, so the crystal may be unstable against one.", "The lowest orders that were compared lie within 1 meV per magnetic atom of each other, so in this method the crystal would order only below about 10 K, if at all, unless other pairs of spins couple more strongly.", "The magnetic order is undecided, since the lowest states are too close to rank with confidence.", "The gap depends on the order: in r²SCAN+U and on the same k-points, another state, with opposed spins and no net moment, has a gap that is 0.15 eV wider.", "Occupations of the f shells' natural orbitals, out of 1 for each spin, with U = 1 eV on Np: Np, majority 1.00, 0.99, 0.51, 0.20, 0.19, 0.04 × 2 and minority 0.39, 0.15 × 2, 0.04 × 2, 0.02, 0.01. These 5f orbitals are found without spin–orbit coupling, which would mix them, so the real states are combinations of them.", "The electrons with a U may settle in several states, and this is the lowest that a search found in this cell.", "The band gap is indirect, from the zone-boundary point k = (0, 0.5, 0) to Γ. Both edges of the gap belong to the majority spin. The least direct gap within one spin lies at a point near k = (0, 0.4, 0). Here k is in the reciprocal axes of the conventional cell."]}, "run_times": {"relaxation_and_ground_state": ["The learned potential PET-OMat, first guess at the structure, which DFT may not use (32 atoms): 9 s on 4 vCPUs (Intel Xeon).", "r²SCAN+U single point, 8 runs (32 atoms): from 49 s (3×3×3 k-mesh, spin-polarised, light settings) to 3.1 min (24 k-points, spin-polarised) on 4 vCPUs (AMD EPYC), summing to 12 min.", "r²SCAN+U single point, 17 runs (spin-polarised): from 23 s (32 atoms, 36 k-points, light settings) to 13 min (32 atoms, 120 k-points) on 16 vCPUs, summing to 32 min.", "r²SCAN+U search for the lowest filling of the orbitals, 3 runs (32 atoms, 8 k-points, spin-polarised, light settings): 51 s to 3.8 min each on 4 vCPUs (AMD EPYC), summing to 7.5 min.", "r²SCAN+U relaxation, 3 runs (32 atoms, spin-polarised): from 3.0 min (16 k-points, 8 steps) to 19 min (24 k-points, 21 steps) on 16 vCPUs, summing to 29 min.", "r²SCAN+U single point with band energies, 4 runs (32 atoms, spin-polarised): from 38 s (16 k-points, bands at 19 k-points) to 1.9 min (120 k-points, bands at 57 k-points) on 16 vCPUs (AMD EPYC), summing to 5.5 min.", "r²SCAN+U+SOC single point with band energies, 2 runs (32 atoms, 16 k-points): 3.1 min (bands at 19 k-points) and 20 min (with a search for the band edges over many further k-points) on 16 vCPUs (AMD EPYC).", "Together these used 25 vCPU-hours."]}}